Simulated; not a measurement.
{"formula": "Tl3VS4", "space_group": "I-43m", "property": "the band gap in LAK, TASK, mTASK or HLE17, semilocal stand-ins for a hybrid", "method": {"name": "a meta-GGA made for gaps, starting from the crystal as relaxed in r²SCAN+rVV10", "program": "VASP 6.6.1", "settings": {"functional": "TASK"}, "run_in": "TASK", "in_general": "Each meta-GGA is self-consistent on the ground state's structure and magnetic order, without spin–orbit coupling. In our tests against measured gaps, mean errors for s–p semiconductors and wide-gap insulators were: TASK +0.1 and −0.5 eV, mTASK +0.4 and +0.5, LAK −0.2 and −2.4, HLE17 −0.3 and −1.7, and r²SCAN −0.6 and −2.5. All were low for oxides with empty d shells, and TASK averaged −0.7 in oxides and fluorides. VASP gives the levels, and our own scripts find the band edges. Any check in GPAW calls Libxc through a wrapper of our own for LAK and HLE17, and makes some of its PAW files afresh.", "caveats": ["With Tl, Pb or Bi, TASK's gaps lay 0.9 eV over the measured ones on average in our 15 tests, partly for want of spin–orbit coupling."]}, "notes": ["With Tl, Pb or Bi, TASK's gaps lay 0.9 eV over the measured ones on average in our 15 tests, partly for want of spin–orbit coupling."], "structure": {"cell": {"a": 7.503}, "sites": [["Tl", "6b", 0, 0.5, 0.5], ["V", "2a", 0, 0, 0], ["S", "8c", 0.1657, 0.1657, 0.1657]], "relaxed_in": "r²SCAN+rVV10", "starting_structure": "a measured one from the Crystallography Open Database"}, "values": {"band_gap_in_TASK_in_eV": 2.41, "excess_of_the_least_direct_gap_over_the_band_gap_in_TASK_in_eV": 0}, "notes_on_the_results": {"notes": ["Band gap in TASK, by VASP, on the structure that r²SCAN+rVV10 gave: 2.41 eV, direct, at N.", "Band gap in r²SCAN+rVV10 itself, by our DFT code in the ground state: 2.11 eV, direct, at N."]}, "run_times": {"this_calculation": ["VASP, TASK ground state and band-edge search (8 atoms, 4×4×4 k-mesh): 4.4 min on 16 vCPUs (Intel Xeon)."]}}